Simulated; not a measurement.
{"formula": "CoV3O8", "space_group": "P1", "property": "magnetic ordering temperature, exchange couplings and magnons", "method": {"name": "r²SCAN+U (U = 2.3 eV on Co and 1 eV on V) fit to collinear orders' energies, with a classical Monte Carlo", "program": "The DFT code and UppASD 6.0.2", "known_error": "On oxides and fluorides with a U it was mostly too low, and came within a quarter of the measured ordering temperature for 7 of 9 in our first test but only 1 of 11 in a second, where it gave 0.1 to 2 times the measured one, and it was far too high for a ferromagnetic iodide."}, "notes": ["These values belong to the calculated collinear order, which may well not be the real one, and another order would have others.", "The couplings are from the energies of collinear orders, with the relaxed crystal held. 25 runs were made, in cells of up to 48 atoms. The k-meshes have 18 to 36 points.", "The model leaves out anisotropy, which can hold a collinear order against a small gain.", "The Curie–Weiss temperature is much rougher than an ordering temperature, and can have the wrong sign where couplings compete.", "A coupling's neighbours are the number of such pairs that an atom of its first site has, on average.", "With a U the couplings and magnons may still be too strong. Classical spins order too low, which can hide that in the temperature.", "An element's sites are numbered as they come in the structure.", "The remaining notes are on the crystal's structure and ground state.", "In our tests on oxides, the gap in r²SCAN with a U missed measured ones by 0.5 eV on average, and was about as often too wide as too narrow.", "r²SCAN+U can choose the wrong magnetic order, or give one to a crystal that really has none."], "caution": "Some of these results are doubtful; see the notes after them.", "structure": {"cell": {"a": 3.757, "b": 6.307, "c": 6.371, "alpha": 74.24, "beta": 89.78, "gamma": 72.69}, "sites": [["Co", "1a", 0, 0, 0], ["V", "1a", 0.5871, 0.8141, 0.4063], ["V", "1a", 0.758, 0.5978, 0.9864], ["V", "1a", 0.8881, 0.2036, 0.4175], ["O", "1a", 0.0499, 0.8903, 0.3586], ["O", "1a", 0.1782, 0.637, 0.9847], ["O", "1a", 0.4246, 0.1398, 0.3834], ["O", "1a", 0.5539, 0.8862, 0.0691], ["O", "1a", 0.6508, 0.6901, 0.6861], ["O", "1a", 0.7462, 0.5062, 0.338], ["O", "1a", 0.852, 0.3072, 0.0513], ["O", "1a", 0.9254, 0.1335, 0.6815]], "relaxed_in": "r²SCAN+U (U = 2.3 eV on Co and 1 eV on V)", "starting_structure": "a calculated one from the Alexandria database"}, "values": {"neel_temperature_K": null, "mean_field_temperature_K": null, "curie_weiss_temperature_K": -94, "model_keeps_the_order": false, "magnon_bandwidth_meV": null, "mean_spins_with_what_they_induce_μB": {"Co": 3.0, "V1": 1.0}, "chief_couplings": [{"pair": "Co–V1", "distance_Å": 3.14, "neighbours": 1, "spins": "parallel", "J_meV": 1.5}, {"pair": "Co–V1", "distance_Å": 3.14, "neighbours": 1, "spins": "opposed", "J_meV": 1.4}, {"pair": "Co–V1", "distance_Å": 4.62, "neighbours": 1, "spins": "parallel", "J_meV": 0.35}, {"pair": "Co–V1", "distance_Å": 5.28, "neighbours": 1, "spins": "parallel", "J_meV": 1.0}, {"pair": "Co–Co", "distance_Å": 3.76, "neighbours": 2, "spins": "opposed", "J_meV": -15.4}, {"pair": "V1–V1", "distance_Å": 3.76, "neighbours": 2, "spins": "opposed", "J_meV": 2.7}, {"pair": "V1–V1", "distance_Å": 6.31, "neighbours": 2, "spins": "parallel", "J_meV": 0.9}, {"pair": "V1–V1", "distance_Å": 6.31, "neighbours": 2, "spins": "opposed", "J_meV": 0.6}]}, "ground_state": {"method": "r²SCAN+U", "program": "dft", "energy_above_hull_meV_per_atom": 47, "magnetic_order": "antiferromagnetic"}, "notes_on_the_results": {"notes": ["They are fitted to E = −Σ J e·e over pairs of unit vectors, so a positive J favours parallel spins. There are 16 couplings, out to 6.4 Å, which take in those of longer bonds. Of the couplings, 8 are too small to tell from none, and taken as none. The fit misses the energies by 0.18 meV per spin, where those energies span 19 meV per spin. With only 7 of the couplings it misses by 0.52, so the others may be standing in for something else, and the results are rough. One of the orders lies 2.5 meV per spin below the calculated order.", "All of one atom's couplings add up to: Co +32.3, V1 −3.35 meV. In such a sum each counts as positive where it favours this order. In the model, parallel spins lie 11 meV per spin above this order, with the structure held.", "Cooled in UppASD, the model ends in a spiral or canted state, 2.6 meV per spin below this order. That gain is 26.8% of the cooled state's energy. In that state the Co–V1 pairs at 3.14 Å that are opposed in this order have a mean cosine of −0.04, and the V1–V1 pairs at 3.76 Å that are opposed in this order have a mean cosine of +0.98.", "In a classical Monte Carlo (UppASD) the cooled state orders at 10 K, against 119 K in mean field. Since that state isn't the collinear order that was calculated, neither of its temperatures is given as a value. In one direction its order has next to no stiffness, since its layers or chains are hardly coupled or since couplings cancel, and a lone layer or chain of such spins never quite orders. So the Monte Carlo's figure is only an estimate: the temperature at which the order spreads across the finite sample that was simulated, or across one of its layers. Whether and where the real crystal orders would depend on its anisotropy and on quantum fluctuations, which are left out.", "With the same couplings, quantum spins that all had one S would have mean-field and Curie–Weiss temperatures (S + 1)/S times as large as these classical ones. But the model's moments differ in size, and if the real spins do too, no such factor holds.", "The remaining notes are on the crystal's structure and ground state.", "The crystal's relaxation began in space group Cm with 12 atoms in the primitive cell, and didn't keep that symmetry.", "The crystal lies 47 meV per atom above another structure of this formula, one from the Materials Project in space group Iba2."]}, "run_times": {"this_property": ["r²SCAN+U single point, 25 runs (spin-polarised): from 16 s (24 atoms, 36 k-points) to 1.8 min (48 atoms, 20 k-points) on 16 vCPUs, summing to 17 min.", "UppASD, classical Heisenberg Monte Carlo temperature scan with the model's ground state (4 spins and 16 couplings per cell, supercells of some thousands of spins): 61 s on 16 vCPUs (AMD EPYC).", "Together these used 4.8 vCPU-hours."]}}